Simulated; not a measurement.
{"formula": "TiTe3O8", "space_group": "Ia-3", "property": "refractive index and optical absorption", "method": {"name": "r²SCAN by independent particles, moved to HSE06's gap, without excitons, local fields, phonons or spin–orbit coupling", "program": "dft", "known_error": "In our tests on 54 crystals with direct gaps over 1.2 eV, it missed the refractive index measured below the gap by 3% on average, while Abbe numbers were about a quarter too high, and absorption near the edge was often only half the measured."}, "notes": ["If p, d or f levels of Te form a band edge, spin–orbit coupling mixes them, which can brighten a weak or forbidden transition, though not one that parity forbids.", "The onsets share the error of HSE06's gap. In our tests on 35 oxides of early transition metals to which it gave over 4 eV, HSE06's gap was always wider than the measured one, mostly an edge of absorption, by 1.0 eV on average.", "The remaining notes are on the crystal's structure and ground state.", "In a wide-gap oxide of Ti, V, Nb, Ta, Mo or W, the gap in r²SCAN is typically 0 to 15% below the measured edge of absorption, by our tests."], "caution": "Some of these results are doubtful; see the notes after them.", "structure": {"cell": {"a": 11.061}, "sites": [["Ti", "8a", 0, 0, 0], ["Te", "24d", 0.2071, 0, 0.25], ["O", "16c", 0.1721, 0.1721, 0.1721], ["O", "48e", 0.061, 0.1334, 0.599]], "relaxed_in": "r²SCAN", "starting_structure": "a measured one from the Crystallography Open Database"}, "values": {"refractive_index_at_long_wavelengths": 2.2, "electronic_permittivity": 4.83, "refractive_index_at_589_nm": 2.28, "abbe_number": 20, "onset_of_direct_absorption_at_1_per_μm_eV": 4.15, "onset_above_band_gap_eV": 0.02, "onset_of_direct_absorption_at_10_per_μm_eV": 4.3, "direct_absorption_at_589_nm_per_μm": 0, "efficiency_of_an_ideal_solar_cell_0.5_μm_thick_by_direct_absorption_percent": 0.0}, "measured": ["Measured: refractive index 2.34 (winstanleyite, at 589 nm)."], "ground_state": {"method": "r²SCAN", "program": "dft", "energy_above_hull_meV_per_atom": 0, "magnetic_order": "none"}, "notes_on_the_results": {"notes": ["Every transition is moved up by 0.97 eV, which makes the least direct gap 4.13 eV, as in HSE06. That is also its band gap.", "The transition across r²SCAN's least direct gap, at Γ, is weak: its Kane energy 2|p|²/m is 0.18 eV, as a mean over polarisations. Several states lie at each end, and the Kane energy is summed over those at one end. The first transition at that point whose mean Kane energy is 1 eV or more lies 0.16 eV higher.", "Up to 11 eV, the mean ε₂, smoothed, has peaks of 5.0 at 4.6 eV, 6.9 at 5.6 eV and 6.1 at 6.4 eV.", "Spin–orbit coupling, which is left out, narrows the least direct gap by 0.07 eV, and may move the onsets by as much."]}, "run_times": {"this_property": ["HSE06 single point with band energies (48 atoms, 2×2×2 k-mesh, bands at 2 k-points): 60 s on 16 vCPUs (AMD EPYC).", "r²SCAN single point with independent-particle optics (48 atoms, 3×3×3 k-mesh, 164 empty bands): 4.4 min on 16 vCPUs (AMD EPYC).", "r²SCAN single point with independent-particle optics (48 atoms, 3×3×3 k-mesh, 1 k-point for the optics, 95 empty bands): 57 s on 4 vCPUs (AMD EPYC).", "Together these used 90 vCPU-minutes."]}}